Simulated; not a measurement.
{"formula": "CsAg5Te3", "space_group": "P4_2/mnm", "property": "relaxed structure and ground state", "method": {"name": "r²SCAN0", "program": "dft", "in_general": "The crystal is relaxed with density functional theory in a plane-wave PAW code, using r²SCAN0, a hybrid of r²SCAN with a quarter of exact exchange, with spin. DFT starts from a learned potential's guess (PET-MAD or PET-OMat) where that lies near the starting structure, and from the starting structure too where the guess goes far. A few collinear magnetic orders are tried wherever a moment survives, and the relaxation keeps the starting symmetry unless such an order lowers it. All this is at 0 K, for perfectly ordered crystals, without zero-point energy, spin–orbit coupling, a Hubbard U or long-range dispersion forces. Here r²SCAN relaxes each crystal first and searches its magnetic orders. r²SCAN0 then relaxes it again on a coarser k-mesh, and its energy is corrected to the usual mesh by the change that r²SCAN shows between the two. In HSE06, where we tested it, that leaves an error of about 2 meV per atom in an insulator, and up to 20 in a metal. Where both functionals give a crystal no moments and a gap of over 0.15 eV, and r²SCAN shows that the coarser mesh displaces its structure, that is corrected in the same way.", "caveats": ["r²SCAN0 is meant for wide gaps. In our tests, those that it put under 5 eV were 0.8 eV too wide on average.", "Spin–orbit coupling, which is left out, may narrow this gap. In our tests on 257 tellurides, pooled over methods from PBE and r²SCAN to hybrids and G₀W₀, it took 0.2 eV off the gap in the median, and up to 0.6."]}, "structure": {"cell": {"a": 14.826, "c": 4.619}, "sites": [["Cs", "4f", 0.1119, 0.1119, 0], ["Ag", "4g", 0.1786, 0.8214, 0], ["Ag", "8i", 0.0176, 0.3937, 0], ["Ag", "8i", 0.2129, 0.4188, 0], ["Te", "4f", 0.3982, 0.3982, 0], ["Te", "8i", 0.1706, 0.6153, 0]], "relaxed_in": "r²SCAN0", "starting_structure": "a measured one from the Crystallography Open Database", "before_relaxation": {"space_group": "P4_2/mnm", "cell": {"a": 14.672, "c": 4.601}, "sites": [["Cs", "4f", 0.1133, 0.1133, 0], ["Ag", "4g", 0.1762, 0.8238, 0], ["Ag", "8i", 0.0177, 0.3955, 0], ["Ag", "8i", 0.2142, 0.4184, 0], ["Te", "4f", 0.4003, 0.4003, 0], ["Te", "8i", 0.1721, 0.6154, 0]]}}, "values": {"volume_Å3_per_atom": 28.2, "density_g_per_cm3": 6.9, "formation_energy_eV_per_atom": -0.483, "band_gap_eV": 1.55, "least_direct_gap_eV": 1.55, "magnetic_order": "none"}, "measured": ["Measured at an unlisted temperature: a = 14.672 Å and c = 4.601 Å (Li et al., Journal of Alloys and Compounds, 1995; COD 1509919). The relaxed volume is 2.5% larger. In the measured cell, the relaxed fractional coordinates put every atom within 0.05 Å of its measured place."], "notes_on_the_results": {"notes": ["Relaxed CsAg₅Te₃: space group P4_2/mnm, 36 atoms in the primitive cell, 28.20 Å³ per atom, 6.90 g/cm³", "Neighbours: Cs has 8 Te (4 at 3.92 and 4 at 3.97 Å) [CsTe₈ cube]. Ag1 has 4 Te (2 at 2.82 and 2 at 3.06 Å) and 4 Ag at 3.16 Å [AgTe₄ tetrahedron, angles 94 to 113°]. Ag2 has 3 Te (1 at 2.79 and 2 at 2.89 Å) and 8 Ag at 2.92 to 3.23 Å. Ag3 has 4 Te (1 at 2.76, 1 at 2.98 and 2 at 3.03 Å) and 5 Ag (1 at 2.92 and 4 at 3.16 Å) [AgTe₄ tetrahedron, angles 99 to 115°]. Te1 has 4 Ag (2 at 2.76 and 2 at 2.82 Å) and 4 Cs at 3.92 Å [TeAg₄Cs₄ square antiprism]. Te2 has 7 Ag at 2.79 to 3.06 Å and 2 Cs at 3.97 Å.", "Formation energy: −0.483 eV per atom, from bcc Cs (space group Im-3m), fcc Ag (space group Fm-3m) and trigonal Te (space group P3_121).", "Magnetism: no moments. No lower state with moments came from a search in r²SCAN, or from a start with high spins in r²SCAN0.", "r²SCAN had relaxed the crystal to 27.97 Å³ per atom.", "Band gap (r²SCAN0): 1.55 eV, direct, at Γ. Spin–orbit coupling, which is left out, may narrow this gap. In our tests on 257 tellurides, pooled over methods from PBE and r²SCAN to hybrids and G₀W₀, it took 0.2 eV off the gap in the median, and up to 0.6. On this structure r²SCAN's gap is 0.37 eV, and direct. r²SCAN0 is meant for wide gaps. In our tests, those that it put under 5 eV were 0.8 eV too wide on average."]}, "run_times": {"this_calculation": ["The learned potential PET-MAD, first guess at the structure, which DFT may not use (36 atoms): 12 s on 4 vCPUs (AMD EPYC).", "r²SCAN single point, 5 runs (36 atoms): from 14 s (3 k-points) to 56 s (12 k-points, spin-polarised) on 4 vCPUs (AMD EPYC), summing to 2.4 min.", "r²SCAN single point, 4 runs (36 atoms): from 20 s (40 k-points) to 43 s (48 k-points) on 16 vCPUs (AMD EPYC), summing to 1.8 min.", "r²SCAN relaxation, 2 runs (36 atoms, 5 steps): 51 s (20 k-points) and 70 s (48 k-points) on 16 vCPUs.", "r²SCAN relaxation (36 atoms, 3 k-points, 5 steps): 27 s on 4 vCPUs (AMD EPYC).", "r²SCAN0 single point, 2 runs (36 atoms, 3 k-points): 51 to 59 s each on 16 vCPUs.", "r²SCAN0 single point, 2 runs (36 atoms): 64 s (3 k-points, spin-polarised) and 87 s (6 k-points) on 32 vCPUs (AMD EPYC).", "r²SCAN0 single point (36 atoms, 3 k-points): 3.1 min on 16 vCPUs (AMD EPYC).", "r²SCAN0 single point (36 atoms, 3 k-points, spin-polarised): 5.0 min on 32 vCPUs (AMD EPYC).", "PBEsol+U single point (36 atoms, 4 k-points, spin-polarised): 24 s on 4 vCPUs (AMD EPYC).", "r²SCAN0 relaxation (36 atoms, 3 k-points, 5 steps): 3.1 min on 16 vCPUs (AMD EPYC).", "r²SCAN single point with band energies, 2 runs (36 atoms, 32 k-points): 15 s (bands at 3 k-points) and 71 s (bands at 39 k-points) on 16 vCPUs.", "Together these used 7.8 vCPU-hours."]}}